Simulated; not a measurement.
{"formula": "V2AlC", "space_group": "R3m", "property": "phonon-limited electrical resistivity", "method": {"name": "Harmonic phonons and their coupling to the electrons by linear response in r²SCAN, without spin–orbit coupling, and then the Boltzmann equation, whose result our own script scales to the converged plasma energy", "program": "dft", "known_error": "In our tests it gave 0.35 to 1.6 times the measured resistivities of 37 compounds, and typically 0.85 times."}, "notes": ["The mesh of phonons stands for a supercell 12 Å wide. The electrons' smearing of 0.4 eV, with which the phonons were calculated, can hide a weak charge-density wave. For the sums over the Fermi surface, the phonons and their coupling were interpolated onto a much denser mesh.", "The resistivity that is given without an axis is the inverse of the conductivity's mean over directions, the mean free path is a mean too, and the plasma energy a root mean square.", "In our tests on 20 superconductors, λ in r²SCAN was typically 1.5 times the value inferred from experiment."], "caution": "Some of these results are doubtful; see the notes after them.", "structure": {"cell": {"a": 2.881, "c": 19.746}, "sites": [["V", "3a", 0, 0, 0], ["V", "3a", 0, 0, 0.2194], ["Al", "3a", 0, 0, 0.4424], ["C", "3a", 0, 0, 0.6099]], "relaxed_in": "r²SCAN", "starting_structure": "a calculated one from the Alexandria database"}, "values": {"resistivity_300K_microohm_cm": 19, "resistivity_by_axis_300K_microohm_cm": {"a": 14, "c": 67}, "resistivity_rise_300K_percent_per_K": 0.46, "resistivity_77K_microohm_cm": 1.1, "resistivity_of_8nm_wire_along_best_of_three_axes_300K_microohm_cm": 21, "current_weighted_mean_free_path_300K_nm": 6.8, "drude_lifetime_300K_fs": 15, "electronic_thermal_conductivity_by_wiedemann_franz_300K_W_per_m_K": 39, "plasma_energy_eV": 4.2, "plasma_energy_by_axis_eV": {"a": 4.9, "c": 2.2}, "root_mean_square_fermi_speed_1e6_m_per_s": 0.34, "states_of_both_spins_at_fermi_level_per_eV_per_atom": 0.68, "electron_phonon_coupling_lambda": 0.39, "transport_electron_phonon_coupling": 0.41, "phonon_energy_below_which_half_of_the_transport_coupling_lies_meV": 33, "phonon_energy_below_which_half_of_the_resistivity_at_77K_lies_meV": 28}, "measured": ["Measured on V2AlC (MAX phase): resistivity 25 μΩ cm (300 K, residual resistivity ratio 7.1).", "Measured on V2AlC (211 MAX phase, P63/mmc): resistivity 25 μΩ cm (300 K).", "Measured on V2AlC (P63/mmc): resistivity 26 μΩ cm (295 K).", "Measured on V2AlC (P63/mmc): resistivity 25 μΩ cm (300 K)."], "ground_state": {"method": "r²SCAN", "program": "dft", "energy_above_hull_meV_per_atom": 16, "magnetic_order": "none"}, "notes_on_the_results": {"notes": ["The density of states is averaged over much less than 0.1 eV, and a mean over that range differs from it.", "In μΩ cm, the resistivity is 1207 times the transport coupling, λ_tr, over the square of the plasma energy in eV, times 0.80 for how fully 300 K excites the phonons, and times 0.83 for the rest: the current favours the states that scatter least, and the bands change within kT of the Fermi level. The rise with temperature and the value at 77 K are by Ziman's formula, which at 77 K lay 10 to 80% above the full Boltzmann equation in our tests.", "The wire is a square one along b, the best of three directions at right angles, whose walls scatter every electron diffusely. Wires in other directions may differ: in our two tests on cubic metals, they gave up to 7% more in NiAl, and about twice as much in ReO₃.", "The mean free path isn't scaled to the converged plasma energy, and its convergence with the mesh for the Fermi surface wasn't checked. With an eighth of the points on the mesh for the Fermi surface, the resistivity comes out 1% lower, and the wire's differs by 1%. The density of states on the mesh for the Fermi surface is 9% above the converged one, so λ is probably about as much too high. The figure that is given for the states at the Fermi level is the converged one, and not the mesh's. There were 2 runs, in which the phonons' mesh, the k-points and the Fermi surface's mesh stood for supercells of the following widths. At 12, 35 and 104 Å, the Fermi surface wasn't well resolved, and λ was 0.38. The run at 12, 35 and 138 Å gave this result. The phonons' own mesh wasn't refined.", "The Fermi level lies on a narrow peak, where the density of states is 33% above its mean over about 0.2 eV either way. The smeared phonons don't feel that peak, and scattering would wash it out, so λ may be too high. Spin fluctuations are left out, and if they are strong here they would add to the resistivity.", "The remaining notes are on the crystal's structure and ground state.", "The crystal lies 16 meV per atom above another structure of this formula, one from the Materials Project in space group P6_3/mmc."]}, "run_times": {"this_property": ["r²SCAN single point (4 atoms, 256 k-points): 6 s on 4 vCPUs (AMD EPYC).", "r²SCAN relaxation (4 atoms, 1,024 k-points, 4 steps): 10 s on 4 vCPUs (AMD EPYC).", "r²SCAN relaxation (4 atoms, 5,488 k-points, 4 steps): 13 s on 16 vCPUs (AMD EPYC).", "r²SCAN DFPT electron–phonon coupling with its ground state, Boltzmann resistivity and Eliashberg equations (4 atoms, 864 k-points, 32-point q-mesh, 23,328-point fine k- and q-mesh): 79 min on 16 vCPUs (AMD EPYC).", "r²SCAN DFPT electron–phonon coupling with its ground state, Boltzmann resistivity and Eliashberg equations (4 atoms, 864 k-points, 32-point q-mesh, 55,296-point fine k- and q-mesh): 50 min on 60 vCPUs (Intel Xeon).", "Together these used 71 vCPU-hours."]}}